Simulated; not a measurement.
{"material": "amorphous C₇₂H₂₈ at 2.044 g/cm³", "nominal_atomic_percent": {"C": 72.0, "H": 28.0}, "how_its_cells_were_made": "Learned potentials (NEPs) cooled 6 melts of about 121 atoms (starting temperature 4000 K) at 35 to 560 K/ps, at the stated density. Of several coolings of each, the amorphous one of lowest energy was annealed by the learned potential PET-MAD. The amorphous ones were 5 from NEP89. VASP, in r²SCAN+rVV10 without spin, then relaxed each glass's atoms at 0 K. Springs hindered gas molecules from forming while it was hot. The density is an input. So fast a quench leaves far more dangling bonds than a real film has, and the composition may really crystallise or unmix.", "remarks": ["Some of these results are doubtful; see the notes after them."], "cell": "Number 5 of 5. One cell's values scatter about the glass's.", "atoms_in_the_cell": {"C": 87, "H": 34}, "structure": {"method": "A learned potential's quench, last relaxed in r²SCAN+rVV10 by our DFT code.", "cubic_cell_side_angstrom": 9.571, "positions_angstrom": {"C": [[3.61, 7.64, 8.38], [1.03, 4.52, 3.07], [2.88, 3.57, 0.2], [3.61, 0.19, 5.35], [8.89, 2.4, 5.59], [4.7, 8.32, 9.0], [7.09, 0.76, 5.54], [0.82, 4.55, 7.82], [2.16, 3.98, 3.88], [5.38, 7.75, 0.51], [6.96, 0.99, 4.09], [3.56, 1.94, 3.65], [2.97, 6.62, 9.21], [0.66, 6.93, 6.69], [4.99, 6.47, 1.0], [3.63, 3.89, 5.93], [3.81, 3.98, 2.28], [5.45, 6.99, 5.39], [0.4, 1.67, 5.89], [5.12, 0.03, 8.63], [4.51, 0.68, 7.55], [7.68, 5.41, 9.39], [8.46, 6.76, 1.72], [7.06, 7.25, 2.08], [7.56, 2.06, 6.19], [5.86, 4.1, 8.28], [6.03, 0.72, 9.44], [8.24, 7.55, 8.18], [9.22, 8.31, 4.12], [6.19, 4.88, 2.47], [6.94, 7.55, 3.59], [6.37, 6.18, 7.46], [1.47, 7.29, 5.63], [6.92, 4.22, 9.27], [5.64, 7.54, 4.14], [1.77, 9.37, 2.56], [2.49, 4.31, 5.14], [2.03, 8.66, 3.77], [3.73, 5.94, 0.62], [9.0, 3.62, 4.68], [7.67, 2.44, 1.47], [1.35, 1.65, 9.28], [3.04, 4.73, 1.25], [5.47, 5.12, 7.45], [1.07, 6.03, 7.8], [0.46, 0.22, 2.42], [5.13, 3.97, 2.61], [7.39, 6.34, 8.42], [3.08, 3.11, 3.18], [8.25, 3.36, 2.45], [3.81, 9.39, 6.7], [0.58, 4.11, 9.3], [2.57, 9.54, 1.35], [3.31, 8.5, 4.54], [4.17, 5.14, 6.64], [0.52, 1.56, 8.23], [8.85, 7.31, 6.83], [6.05, 6.09, 1.87], [1.61, 5.22, 1.78], [6.76, 0.14, 0.95], [8.03, 7.57, 4.49], [9.01, 9.39, 3.25], [6.12, 2.08, 9.21], [0.43, 0.67, 7.03], [6.47, 8.33, 1.17], [6.98, 2.95, 0.35], [9.51, 3.31, 3.24], [7.82, 7.29, 5.85], [6.51, 6.92, 6.27], [8.78, 5.84, 0.79], [1.48, 3.02, 0.31], [7.77, 4.42, 4.39], [7.79, 0.59, 3.11], [3.37, 8.12, 7.05], [5.41, 2.76, 8.2], [0.69, 5.42, 0.55], [1.42, 6.48, 9.17], [2.28, 0.6, 0.18], [4.39, 8.04, 3.52], [3.97, 2.55, 6.07], [0.98, 8.06, 4.5], [3.6, 1.52, 5.04], [7.42, 4.36, 3.07], [4.11, 6.31, 5.58], [4.66, 2.05, 7.26], [3.0, 7.42, 5.74], [7.5, 1.06, 1.76]], "H": [[4.64, 8.88, 2.86], [4.19, 1.38, 2.96], [3.43, 8.89, 1.27], [3.4, 5.39, 7.38], [0.54, 5.34, 3.6], [7.6, 8.44, 8.09], [1.35, 1.91, 5.43], [3.64, 2.81, 0.39], [8.95, 7.73, 8.97], [9.1, 0.07, 7.06], [1.26, 2.94, 1.38], [1.92, 5.12, 5.59], [3.93, 5.85, 4.61], [1.08, 7.49, 9.42], [1.82, 6.22, 2.18], [6.14, 1.63, 3.79], [2.9, 0.26, 8.94], [0.46, 2.36, 3.18], [0.22, 0.86, 1.58], [7.63, 1.92, 7.27], [0.13, 4.27, 5.19], [7.83, 9.57, 5.74], [7.2, 4.93, 5.14], [6.15, 0.42, 5.96], [9.14, 3.75, 9.37], [9.44, 2.41, 8.1], [1.62, 3.95, 7.37], [9.28, 7.15, 2.31], [3.07, 3.93, 8.76], [3.92, 7.3, 2.87], [9.51, 4.33, 7.2], [6.84, 2.86, 6.01], [1.27, 9.56, 6.96], [5.39, 3.17, 3.3]]}}, "density": {"method": "It's an input.", "g_per_cm3": 2.04}, "pressure": {"method": "The static pressure at that density, in r²SCAN+rVV10 by our DFT code.", "known_error": "It was within 1.5 GPa of VASP's in 19 films. It depends on the quench, and isn't a prediction of a deposited film's stress.", "gpa": 3.1}, "thermal_conductivity": {"method": "Calculated by the harmonic theory of Allen and Feldman, in r²SCAN+rVV10 without spin, by our plane-wave PAW DFT code. That relaxed the cell's atoms again at its volume, to 0.003 eV/Å, and found its force constants by perturbation theory, at 500 eV and the k-point (¼, ¼, ¼). They were interpolated to 4×4×4 wavevectors. The long-ranged forces of the Born charges are left out in this cell, where the filled and empty levels at that k-point, which may be a defect's, lie within 0.5 eV, and the levels there are smeared by 0.05 eV. A mode's diffusivity sums its couplings to the others by the heat flux, and we gave that sum's delta function a Gaussian's standard deviation of 2.7 meV, which is four spacings of the lower half of the modes. The modes have Bose–Einstein statistics, and the structure is frozen at every temperature. Anharmonicity, the long free paths of sound waves, any electrons' heat and a film's interfaces are left out.", "known_error": "It failed its check, and can read far too low. For 17 films of silicon nitride, silicon and carbon at room temperature, it gave a median 0.7 of the measured value, and 0.4 to 1.0 for eight in ten. It told them apart no better than one constant does. Hydrogenated silicon came out at a third of the measured value, and a bulk diamond-like carbon at under a tenth. Three carbon films read 0.8 to 1.5 at room temperature, and 0.4 to 0.9 at 100 K.", "cautions": ["Some of these results are doubtful; see the notes after them."], "at_300_k_w_per_m_k": 1.4, "along_x_y_and_z_at_300_k_w_per_m_k": [1.38, 1.38, 1.44], "by_temperature_w_per_m_k": {"100 K": 0.407, "150 K": 0.695, "200 K": 0.964, "250 K": 1.2, "300 K": 1.4, "400 K": 1.71, "500 K": 1.92, "600 K": 2.06}, "notes_on_the_results": {"cautions": ["In this cell, halving or doubling the Gaussian changes the value at 100 K by 15%."]}}, "notes_on_the_results": {"remarks": ["1 of the 6 melts ended with crystallites or stacked layers, and is left out.", "The cells together hold free molecules, which a real film might lose: 1 C3H6."]}, "run_times": ["r²SCAN+rVV10 relaxation, perturbation theory and Allen–Feldman sums in our DFT code (121 atoms): 400 s on 16 vCPUs (AMD EPYC)."]}